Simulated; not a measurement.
{"formula": "CoSn(BO3)2", "space_group": "R-3", "property": "surface energy and band edges", "of": {"face": "(1 0 -1 4)", "termination": "2 O, with CoSnB2O2 at 0.80 Å beneath it as cut"}, "method": {"name": "r²SCAN+U (U = 2.3 eV on Co) on a slab, with HSE06 for the band edges that are marked so", "program": "dft", "known_error": "Magnets with a gap are untested, and on ten faces of other crystals ionisation energies were on average 0.8 eV too low in r²SCAN and 0.4 eV off in HSE06, and up to 1.7 and 1.1 too low. No slab in those tests had a U."}, "notes": ["The slab was started in the crystal's magnetic order, and no other was tried at the face.", "The band edges are the crystal's own, and leave out the face's states in the gap.", "The moments are sizes, for each element's outermost atoms, however deep those lie. Each is within a sphere whose radius is about 0.4 of its atom's shortest bond, so a change in that bond at the face changes the value by that alone.", "The cut breaks 5.7 Co–O (2.13 Å) and 5.7 Sn–O (2.07 Å) bonds per nm², for the two new faces together.", "In the slab's middle, the orbitals that have a U started from the crystal's own filling. Near its faces they went on from a thinner slab's, which had started from that too. The free atoms were slightly shaken. The outer ions' other fillings weren't searched, and one may lie lower.", "The slab is bare and stoichiometric. A learned potential (PET-OMat) chose its cut and starting positions, from which r²SCAN+U relaxed it, with its middle held. A reconstruction may have been missed.", "The values leave out spin–orbit coupling.", "The remaining notes are on the crystal's structure and ground state.", "In our tests on oxides, the gap in r²SCAN with a U missed measured ones by 0.5 eV on average, and was about as often too wide as too narrow.", "r²SCAN+U can choose the wrong magnetic order, or give one to a crystal that really has none."], "caution": "Some of these results are doubtful; see the notes after them.", "values": {"surface_energy_J_per_m2": 1.02, "ionisation_energy_eV": 7.39, "electron_affinity_eV": 3.77, "ionisation_energy_hse06_eV": 7.9, "electron_affinity_hse06_eV": 3.43, "gap_at_face_eV": 2.7, "filled_surface_states_above_valence_top_eV": 0.49, "empty_surface_states_below_conduction_bottom_eV": 0.43, "tensile_surface_stress_averaged_over_directions_N_per_m": 1.9, "outer_atoms_move_out_from_slab_middle_A": {"O": -0.02}, "moment_within_spheres_of_topmost_atoms_μB": {"Co": 2.55}, "their_moment_within_spheres_in_the_crystal_μB": {"Co": 2.66}}, "structure": {"cell": {"a": 4.735, "c": 14.918}, "sites": [["Co", "3a", 0, 0, 0], ["Sn", "3b", 0, 0, 0.5], ["B", "6c", 0, 0, 0.2482], ["O", "18f", 0.0053, 0.2933, 0.2483]], "relaxed_in": "r²SCAN+U (U = 2.3 eV on Co)", "starting_structure": "a calculated one, made by putting other elements into a structure from the Materials Project or the Crystallography Open Database and relaxing it with the learned potential PET-OMat", "slab": {"atoms": 60, "thickness_A": 16.6, "surface_cell": {"a": 4.73, "b": 7.39, "gamma": 90.0}}}, "ground_state": {"method": "r²SCAN+U", "program": "dft", "energy_above_hull_meV_per_atom": 0, "magnetic_order": "ferromagnetic", "kind_of_order_is_decided_in_this_method": false}, "notes_on_the_results": {"notes": ["In HSE06 the crystal and the slab may have their open shells in different states, so its band edges are less sure.", "The remaining notes are on the crystal's structure and ground state.", "The magnetic order is undecided, since the lowest states are too close to rank with confidence."]}, "run_times": {"this_property": ["The learned potential PET-OMat, first guess at the structure, which DFT may not use (10 atoms): 12 s on 4 vCPUs (AMD EPYC).", "The learned potential PET-OMat, screening and relaxations of candidate slabs, 3 runs (at most 96 atoms): from 78 s (1 face) to 5.8 min (14 faces) on 16 vCPUs (AMD EPYC), summing to 9.2 min.", "r²SCAN+U relaxation in a fixed cell, 11 runs (spin-polarised, 6 steps): from 17 s (10 atoms, 140 k-points) to 3.1 min (100 atoms, 8 k-points, cell with vacuum) on 16 vCPUs (AMD EPYC), summing to 13 min.", "r²SCAN+U single point, 2 runs (10 atoms, spin-polarised): 13 s (135 k-points) and 16 s (140 k-points) on 4 vCPUs (AMD EPYC).", "r²SCAN+U single point, 13 runs (spin-polarised): from 9 s (20 atoms, 75 k-points) to 2.6 min (100 atoms, 15 k-points, cell with vacuum) on 16 vCPUs (AMD EPYC), summing to 9.2 min.", "r²SCAN+U single point with band energies, 4 runs (spin-polarised, cell with vacuum): from 1.7 min (50 atoms, 20 k-points, bands at 38 k-points) to 4.6 min (100 atoms, 15 k-points, bands at 29 k-points) on 16 vCPUs (AMD EPYC), summing to 10 min.", "r²SCAN+U single point with band energies, 2 runs (10 atoms, bands at 1 k-point, spin-polarised): 7 s (4×4×4 k-mesh) and 7 s (81 k-points) on 4 vCPUs (AMD EPYC).", "HSE06 single point (10 atoms, 4×4×4 k-mesh, spin-polarised): 13 s on 16 vCPUs (AMD EPYC).", "HSE06 single point, 4 runs (spin-polarised, cell with vacuum): from 21 min (30 atoms, 9 k-points) to 2.5 h (60 atoms, 6 k-points) on 16 vCPUs (AMD EPYC), summing to 4.0 h.", "HSE06 single point, with its SCF unconverged (60 atoms, 6 k-points, spin-polarised, cell with vacuum): 10 min on 16 vCPUs (AMD EPYC).", "Together these used 78 vCPU-hours.", "These runs were for 4 cuts of its faces together."]}}